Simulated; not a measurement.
{"formula": "YNbRh2Sb2", "space_group": "Pmn2_1", "property": "band gap", "method": {"name": "HSE06, without phonons or spin–orbit coupling, but for the values that name the coupling", "program": "dft"}, "notes": ["HSE06's band edges were sought on its k-mesh, at points where the ground state's bands lie at or near their edges, and where its own levels pointed to a narrower gap. So a place that symmetry doesn't fix is usually taken from those bands, and is only rough.", "The change that spin–orbit coupling makes to the gap is from HSE06 made self-consistent with it.", "Coordinates of k are in the reciprocal axes of the conventional cell."], "values": {"band_gap_eV": 1.13, "gap_type": "indirect", "valence_top_at": "Γ", "conduction_bottom_at": "near k = (0.46, 0, 0)", "least_direct_gap_eV": 1.4, "least_direct_gap_at": "Γ", "band_gap_with_spin_orbit_eV": 1.07, "least_direct_gap_with_spin_orbit_eV": 1.38}, "structure": {"cell": {"a": 4.476, "b": 8.972, "c": 6.337}, "sites": [["Y", "2a", 0, 0.1236, 0], ["Nb", "2a", 0, 0.6208, 0.0142], ["Rh", "2a", 0, 0.3905, 0.2737], ["Rh", "2a", 0, 0.849, 0.2341], ["Sb", "2a", 0, 0.13, 0.4957], ["Sb", "2a", 0, 0.624, 0.523]], "relaxed_in": "r²SCAN", "starting_structure": "a calculated one from the Open Quantum Materials Database"}, "ground_state": {"method": "r²SCAN", "program": "dft", "energy_above_hull_meV_per_atom": 0, "band_gap_eV": 0.76, "band_gap_with_spin_orbit_eV": 0.72, "magnetic_order": "none"}, "notes_on_the_results": {"on_the_method": {"known_error": "In our tests on 13 compounds of Ru, Rh or Os without moments, to which it gave under 2.3 eV, HSE06's gap was always wider than the measured one, by 0.35 eV on average."}}, "run_times": {"this_property": ["HSE06 single point with band energies, 2 runs (12 atoms): 20 s (18 k-points, bands at 1 k-point) and 49 s (72 k-points, bands at 5 k-points) on 16 vCPUs (AMD EPYC).", "HSE06+SOC single point with band energies (12 atoms, 18 k-points, bands at 1 k-point): 1.8 min on 32 vCPUs (AMD EPYC).", "Together these used 77 vCPU-minutes."]}}